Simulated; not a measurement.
{"formula": "C14H10CdO6", "space_group": "P2/c", "property": "orbital make-up of the electronic states", "method": {"name": "r²SCAN+rVV10, with Löwdin's projections of the states", "program": "our DFT code", "known_error": "In our tests on 61 crystals, our DFT code and VASP agreed within 0.05 eV on a centre and 1 point on a share nine times in ten, but another choice of orbitals often changes a share by 10 to 60% of itself, and typically moves a centre by 0.1 eV, or by 0.3 for an early metal's d and 0.7 for a metal's p."}, "notes": ["Our DFT code projects the states on free atoms' orbitals, made orthogonal by Löwdin's method, and our own script averages over energy, so counts and shares are approximate.", "A shell's centre is the mean energy of the middle 80% of its filled states, over all its element's atoms, and its marks are the means around their 10% and 90% points. Its count includes its share of the bonds, so a formally empty shell has one too.", "What a shell has below the lowest energy that is counted, as in the 2s bands of N, O and F, is left out, so its count can be short.", "In our tests against measurement (in arXiv:1505.05245 and arXiv:2007.11150), r²SCAN put the d states of Zn and Cd 1.6 to 3.2 eV too high.", "Energies are from the valence-band top, and states are counted down to −12 eV, or −17 for Cd 4d. A shell may have gaps between its marks, so its centre is a mean and needn't be a level. Weight in a distant band can pull a mark far out, and the centre too.", "The shares of the highest filled and the lowest empty state are means over any states that are degenerate with them. Those within 0.3 eV can differ, since a flatter band nearby can outweigh that state.", "The rest of the states lies in shells that aren't named, such as most elements' outer s, or in no orbital, as between the atoms. Most metals' empty p shells aren't projected on, so their neighbours' counts and shares take in part of that weight.", "The remaining notes are on the crystal's structure and ground state.", "The gap in r²SCAN+rVV10 is typically 20 to 30% too narrow, by our tests."], "values": {"filled_shells": {"Cd 4d": {"electrons_per_atom": 10.0, "centre_eV": -6.67, "lower_mark_eV": -7.6, "upper_mark_eV": -4.8}, "H 1s": {"electrons_per_atom": 0.6, "centre_eV": -6.01, "lower_mark_eV": -9.7, "upper_mark_eV": -3.0}, "C 2p": {"electrons_per_atom": 2.7, "centre_eV": -4.91, "lower_mark_eV": -9.7, "upper_mark_eV": -1.0}, "O 2p": {"electrons_per_atom": 4.8, "centre_eV": -3.9, "lower_mark_eV": -8.0, "upper_mark_eV": -1.0}}, "shares_within_0.3_eV_of_the_valence_band_top_percent": {"C 2p": 69, "O 2p": 29, "the rest": 1}, "shares_within_0.3_eV_of_the_conduction_band_bottom_percent": {"C 2p": 77, "O 2p": 16, "H 1s": 1, "the rest": 7}, "shares_of_the_highest_filled_state_percent": {"C 2p": 72, "O 2p": 26, "the rest": 1}, "shares_of_the_lowest_empty_state_percent": {"C 2p": 75, "O 2p": 14, "H 1s": 1, "the rest": 10}}, "structure": {"cell": {"a": 14.211, "b": 6.393, "c": 6.914, "beta": 101.05}, "sites": [["Cd", "2e", 0, 0.1537, 0.25], ["H", "4g", 0.0357, 0.4019, 0.849], ["H", "4g", 0.1782, 0.4655, 0.124], ["H", "4g", 0.3254, 0.0715, 0.4598], ["H", "4g", 0.334, 0.3607, 0.7476], ["H", "4g", 0.4815, 0.1055, 0.0814], ["C", "4g", 0.15, 0.0743, 0.9695], ["C", "4g", 0.242, 0.1837, 0.0377], ["C", "4g", 0.2446, 0.3858, 0.1152], ["C", "4g", 0.3279, 0.0834, 0.0246], ["C", "4g", 0.3313, 0.4835, 0.1855], ["C", "4g", 0.4148, 0.1811, 0.0925], ["C", "4g", 0.4164, 0.3787, 0.1783], ["O", "2e", 0, 0.5031, 0.25], ["O", "2f", 0.5, 0.4848, 0.25], ["O", "4g", 0.0707, 0.171, 0.966], ["O", "4g", 0.1511, 0.1127, 0.4121]], "relaxed_in": "r²SCAN+rVV10", "starting_structure": "a measured one from the Crystallography Open Database"}, "ground_state": {"method": "r²SCAN+rVV10", "program": "our DFT code", "energy_above_hull_meV_per_atom": 184, "magnetic_order": "none"}, "notes_on_the_results": {"notes": ["The remaining notes are on the crystal's structure and ground state.", "Its volume ends 7% smaller than in the measured structure from which it began. The calculation leaves out thermal and zero-point expansion."]}, "run_times": {"this_property": ["Our DFT code, r²SCAN+rVV10 single point with density of states (62 atoms, 48 k-points, 288-point k-mesh for the density of states): 1.7 min on 16 vCPUs (AMD EPYC)."]}}